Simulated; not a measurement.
{"formula": "NdAsS", "space_group": "Pnma", "property": "Bader charges", "method": {"name": "r²SCAN, with Bader's analysis of the density", "program": "our DFT code", "known_error": "In our tests on ten compounds of lanthanides with 4f in the core, our DFT code's charge on the lanthanide was 0.03 to 0.08 e higher than VASP's, and no other element's differed by more."}, "notes": ["A Bader charge is not an oxidation state: in a salt it's usually smaller, and in an alloy it also counts how the atoms share the space.", "Our own script averages the atoms' charges, and gives any maximum of the density on a bond between two like atoms of a non-metal or metalloid to those atoms.", "Electrons between the atoms, as in an electride, count as an atom's unless the density has a maximum there.", "The remaining notes are on the crystal's structure and ground state.", "Nd is calculated as trivalent, with its 4f electrons held in the core, so their moment and levels are left out. Its PAW file is pslibrary's, regenerated with an added f projector that was set by agreement with VASP."], "caution": "The crystal's structure or ground state is in some doubt; see the notes after the results.", "values": {"mean_charges_e": {"Nd": 1.85, "As": -0.54, "S": -1.31}, "mean_basin_volumes_Å3": {"Nd": 18.4, "As": 23.9, "S": 25.9}}, "structure": {"cell": {"a": 17.553, "b": 3.91, "c": 3.979}, "sites": [["Nd", "4c", 0.1454, 0.25, 0.2312], ["As", "4c", 0.0018, 0.25, 0.7067], ["S", "4c", 0.3132, 0.25, 0.2339]], "relaxed_in": "r²SCAN", "starting_structure": "a calculated one from the Materials Project"}, "ground_state": {"method": "r²SCAN", "program": "our DFT code", "energy_above_hull_meV_per_atom": 0, "magnetic_order_without_4f_moments": "none"}, "notes_on_the_results": {"notes": ["The remaining notes are on the crystal's structure and ground state.", "The ground state's bands, in r²SCAN, touch or overlap only slightly, and that functional can close a real gap."]}, "run_times": {"this_property": ["Our DFT code, r²SCAN single point with Bader charges (12 atoms, 160 k-points): 26 s on 4 vCPUs (AMD EPYC)."]}}